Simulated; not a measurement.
{"formula": "TiCo", "space_group": "Pm-3m", "property": "a calculation that gave no result", "of": "relaxed structure and ground state", "method": {"name": "r²SCAN-L", "program": "VASP 6.6.1", "in_general": "The crystal is relaxed with density functional theory in VASP, a plane-wave PAW code, using r²SCAN-L, a meta-GGA functional that takes the density's Laplacian in place of the orbitals' kinetic energy, with spin. DFT starts from a learned potential's guess (PET-MAD or PET-OMat) where that lies near the starting structure, and from the starting structure too where the guess goes far. A few collinear magnetic orders are tried wherever a moment survives, and the relaxation keeps the starting symmetry unless such an order lowers it. All this is at 0 K, for perfectly ordered crystals, without zero-point energy, spin–orbit coupling, a Hubbard U or long-range dispersion forces. VASP gives the energies, forces and stresses, and our own optimiser moves the atoms and the cell, with the stress corrected for the finite cutoff. With moments it converges badly in VASP at these settings. In our tests on 16 small magnets a tenth of its runs failed, and only four crystals had a result after four or more hours on 16 CPUs. Four elements that it doesn't take here converged in it to energies that seem too low by over 0.1 eV per atom, and a compound could do the same."}, "notes": ["Its times may leave out other runs that it had begun."], "structure": {"relaxed_in": null, "starting_structure": "a calculated one from the Materials Project", "before_relaxation": {"space_group": "Pm-3m", "cell": {"a": 2.986}, "sites": [["Ti", "1a", 0, 0, 0], ["Co", "1b", 0.5, 0.5, 0.5]]}}, "notes_on_the_results": {"notes": ["The electrons did not reach self-consistency."]}, "run_times": {"this_calculation": ["VASP, r²SCAN-L single point, 7 runs (light settings): from 24 s (2 atoms, 1,458 k-points) to 16 min (4 atoms, 1,024 k-points, spin-polarised) on 4 vCPUs, summing to 33 min.", "The learned potential PET-OMat, finite-difference Hessian to precondition DFT's relaxation, 7 runs: from 6 s (2 atoms) to 9 s (4 atoms) on 4 vCPUs (AMD EPYC), summing to 56 s.", "VASP, r²SCAN-L relaxation, 4 runs (2 atoms): from 1.8 min (4,394 k-points, 3 steps) to 31 min (2,048 k-points, spin-polarised, 4 steps) on 4 vCPUs, summing to 77 min.", "VASP, r²SCAN-L relaxation (4 atoms, 384 k-points, spin-polarised, 4 steps): 8.8 min on 16 vCPUs (AMD EPYC).", "VASP, r²SCAN-L relaxation, with its SCF unconverged, 4 runs (spin-polarised): from 18 min (2 atoms, 4,394 k-points) to 37 min (4 atoms, 1,944 k-points) on 16 vCPUs, summing to 1.9 h.", "VASP, check of an input that wasn't run, unfinished, 2 runs: 1 to 2 s each on 16 vCPUs.", "Together these used 40 vCPU-hours."]}}